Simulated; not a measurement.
{"series": "on amorphous SiO₂ with 4.1 OH per nm²: first MCl₄ binds at O–H and loses Cl as HCl; then H₂O replaces the grafted group's Cl with OH, releasing HCl (three times); and in this step the grafted group loses OH as H₂O to another O–H", "what_changes": "the central atom M", "about": "These values are gathered from the members' own records, and the series may have further members that aren't given here. A pair of members is compared in the methods that have both. The methods disagree on it if two put it in opposite orders, each by more than any stated margin, and it's otherwise too close to tell if one is within that margin. Signs are counted likewise. A percentage is null where the mean size is within the margin. Agreement between methods doesn't show that they're right.", "quantities": [{"quantity": "the barrier from the lowest earlier minimum on the surface to the saddle, in eV", "methods_and_checks": [{"for": ["Ge", "Si", "Sn"], "about": "Plane-wave PAW DFT on slabs in VASP 6.6.1, with no zero-point terms. A learned potential proposed the structures, r²SCAN+rVV10 converged them, and any other method is a single point on those. This sort of step hasn't been checked against measurements. Where 17 of our saddles' energies from the gas were set against experiments, mostly for small molecules on silicon and metals, r²SCAN+rVV10 was off by 0.38 eV on average (70% of their mean size), and too low in 16. On the same structures the error was 0.30 eV (55%) in rev-vdW-DF2, 0.28 eV (51%) in RPBE. These checks, and any counts of repeated searches, are from calculations in our DFT code, another code. On our DFT code's structures for 81 cases, VASP's barriers and energies differed from that code's by a mean 0.016 eV in r²SCAN+rVV10 (1.4% of their mean size), by 0.009 eV or less in HSE06-D3(BJ) and RPBE (under 1%), and by 0.031 eV in rev-vdW-DF2 (3%). In the 38 quickest of 64 cases that were repeated whole, r²SCAN+rVV10's values differed by a median 0.013 eV (1%). But three of those searches ended with another path or site, and had values up to fourfold, or 1.5 eV, apart. RPBE has no dispersion term, so can put a state that dispersion binds, as it does a large adsorbed molecule, far too high. The methods' agreement is therefore also counted without it. A value “on a cluster” is a hybrid's on the slab, corrected to the named method on a cluster that is cut from it, and so isn't independent of that hybrid's."}, {"for": ["Zr"], "about": "Plane-wave PAW DFT on slabs in VASP 6.6.1, with no zero-point terms. A learned potential proposed the structures, r²SCAN+rVV10 converged them, and any other method is a single point on those. This sort of step hasn't been checked against measurements. Where 17 of our saddles' energies from the gas were set against experiments, mostly for small molecules on silicon and metals, r²SCAN+rVV10 was off by 0.38 eV on average (70% of their mean size), and too low in 16. On the same structures the error was 0.30 eV (55%) in rev-vdW-DF2, 0.28 eV (51%) in RPBE. These checks, and any counts of repeated searches, are from calculations in our DFT code, another code. On our DFT code's structures for 81 cases, VASP's barriers and energies differed from that code's by a mean 0.016 eV in r²SCAN+rVV10 (1.4% of their mean size), by 0.009 eV or less in HSE06-D3(BJ) and RPBE (under 1%), and by 0.031 eV in rev-vdW-DF2 (3%). In the 38 quickest of 64 cases that were repeated whole, r²SCAN+rVV10's values differed by a median 0.013 eV (1%). But three of those searches ended with another path or site, and had values up to fourfold, or 1.5 eV, apart. RPBE has no dispersion term, so can put a state that dispersion binds, as it does a large adsorbed molecule, far too high. The methods' agreement is therefore also counted without it."}], "members": [{"member": "Ge", "note": "Its first exchange was kept to paired silanols, and so may be at another site than that exchange's own record has. It lies at whichever site of one amorphous patch its own search chose, so a difference from another member can be that of their sites.", "r²SCAN+rVV10": 0.58, "CCSD(T) on a cluster": 0.75, "HSE06-D3(BJ)": 0.68, "rev-vdW-DF2": 0.6, "RPBE": 0.46, "ωB97M-V on a cluster": 0.7}, {"member": "Si", "note": "Its first exchange was kept to paired silanols, and so may be at another site than that exchange's own record has. It lies at whichever site of one amorphous patch its own search chose, so a difference from another member can be that of their sites.", "r²SCAN+rVV10": 1.05, "CCSD(T) on a cluster": 1.21, "HSE06-D3(BJ)": 1.12, "rev-vdW-DF2": 1.0, "RPBE": 1.29, "ωB97M-V on a cluster": 1.17}, {"member": "Sn", "note": "Its first exchange was kept to paired silanols, and so may be at another site than that exchange's own record has. It lies at whichever site of one amorphous patch its own search chose, so a difference from another member can be that of their sites.", "r²SCAN+rVV10": 0.34, "CCSD(T) on a cluster": 0.47, "HSE06-D3(BJ)": 0.36, "rev-vdW-DF2": 0.24, "RPBE": 0.21, "ωB97M-V on a cluster": 0.49}, {"member": "Zr", "note": "Its own record lists a doubt. Its step draws two distant sites together, and its energies may be far lower at a closer pair. Its first exchange was kept to paired silanols, and so may be at another site than that exchange's own record has. It lies at whichever site of one amorphous patch its own search chose, so a difference from another member can be that of their sites.", "r²SCAN+rVV10": 0.38, "HSE06-D3(BJ)": 0.47, "rev-vdW-DF2": 0.42, "RPBE": 0.74}], "agreement": {"margin": 0.03, "all methods but CCSD(T) on a cluster and RPBE and ωB97M-V on a cluster": {"on_each_member's_sign": {"agree": 4, "disagree": 0}, "on_each_pair's_order": {"agree": 6, "disagree": 0}}, "all methods": {"on_each_member's_sign": {"agree": 4, "disagree": 0}, "on_each_pair's_order": {"agree": 5, "disagree": 1}}, "HSE06-D3(BJ) against r²SCAN+rVV10": {"on_each_member's_sign": {"agree": 4, "disagree": 0}, "on_each_pair's_order": {"agree": 6, "disagree": 0}, "mean_difference": 0.07, "mean_absolute_difference_as_percent_of_the_mean_size": 11.9, "mean_absolute_difference_in_changes_between_members_as_percent_of_their_mean_size": 11.2}, "rev-vdW-DF2 against r²SCAN+rVV10": {"on_each_member's_sign": {"agree": 4, "disagree": 0}, "on_each_pair's_order": {"agree": 6, "disagree": 0}, "mean_difference": -0.0225, "mean_absolute_difference_as_percent_of_the_mean_size": 8.9, "mean_absolute_difference_in_changes_between_members_as_percent_of_their_mean_size": 21.0}, "RPBE against r²SCAN+rVV10": {"on_each_member's_sign": {"agree": 4, "disagree": 0}, "on_each_pair's_order": {"agree": 5, "disagree": 1}, "mean_difference": 0.0875, "mean_absolute_difference_as_percent_of_the_mean_size": 36.2, "mean_absolute_difference_in_changes_between_members_as_percent_of_their_mean_size": 78.5}, "CCSD(T) on a cluster against r²SCAN+rVV10": {"on_each_member's_sign": {"agree": 3, "disagree": 0}, "on_each_pair's_order": {"agree": 3, "disagree": 0}, "mean_difference": 0.153, "mean_absolute_difference_as_percent_of_the_mean_size": 23.4, "mean_absolute_difference_in_changes_between_members_as_percent_of_their_mean_size": 5.6}, "ωB97M-V on a cluster against r²SCAN+rVV10": {"on_each_member's_sign": {"agree": 3, "disagree": 0}, "on_each_pair's_order": {"agree": 3, "disagree": 0}, "mean_difference": 0.13, "mean_absolute_difference_as_percent_of_the_mean_size": 19.8, "mean_absolute_difference_in_changes_between_members_as_percent_of_their_mean_size": 4.2}}}, {"quantity": "the largest rise on the whole way from the reactants to the products, any desorption included, in eV", "methods_and_checks": [{"for": ["Ge", "Si", "Sn"], "about": "Plane-wave PAW DFT on slabs in VASP 6.6.1, with no zero-point terms. A learned potential proposed the structures, r²SCAN+rVV10 converged them, and any other method is a single point on those. This sort of step hasn't been checked against measurements. Where 17 of our saddles' energies from the gas were set against experiments, mostly for small molecules on silicon and metals, r²SCAN+rVV10 was off by 0.38 eV on average (70% of their mean size), and too low in 16. On the same structures the error was 0.30 eV (55%) in rev-vdW-DF2, 0.28 eV (51%) in RPBE. These checks, and any counts of repeated searches, are from calculations in our DFT code, another code. On our DFT code's structures for 81 cases, VASP's barriers and energies differed from that code's by a mean 0.016 eV in r²SCAN+rVV10 (1.4% of their mean size), by 0.009 eV or less in HSE06-D3(BJ) and RPBE (under 1%), and by 0.031 eV in rev-vdW-DF2 (3%). In the 38 quickest of 64 cases that were repeated whole, r²SCAN+rVV10's values differed by a median 0.013 eV (1%). But three of those searches ended with another path or site, and had values up to fourfold, or 1.5 eV, apart. RPBE has no dispersion term, so can put a state that dispersion binds, as it does a large adsorbed molecule, far too high. The methods' agreement is therefore also counted without it. A value “on a cluster” is a hybrid's on the slab, corrected to the named method on a cluster that is cut from it, and so isn't independent of that hybrid's."}, {"for": ["Zr"], "about": "Plane-wave PAW DFT on slabs in VASP 6.6.1, with no zero-point terms. A learned potential proposed the structures, r²SCAN+rVV10 converged them, and any other method is a single point on those. This sort of step hasn't been checked against measurements. Where 17 of our saddles' energies from the gas were set against experiments, mostly for small molecules on silicon and metals, r²SCAN+rVV10 was off by 0.38 eV on average (70% of their mean size), and too low in 16. On the same structures the error was 0.30 eV (55%) in rev-vdW-DF2, 0.28 eV (51%) in RPBE. These checks, and any counts of repeated searches, are from calculations in our DFT code, another code. On our DFT code's structures for 81 cases, VASP's barriers and energies differed from that code's by a mean 0.016 eV in r²SCAN+rVV10 (1.4% of their mean size), by 0.009 eV or less in HSE06-D3(BJ) and RPBE (under 1%), and by 0.031 eV in rev-vdW-DF2 (3%). In the 38 quickest of 64 cases that were repeated whole, r²SCAN+rVV10's values differed by a median 0.013 eV (1%). But three of those searches ended with another path or site, and had values up to fourfold, or 1.5 eV, apart. RPBE has no dispersion term, so can put a state that dispersion binds, as it does a large adsorbed molecule, far too high. The methods' agreement is therefore also counted without it."}], "members": [{"member": "Ge", "note": "Its first exchange was kept to paired silanols, and so may be at another site than that exchange's own record has. It lies at whichever site of one amorphous patch its own search chose, so a difference from another member can be that of their sites.", "r²SCAN+rVV10": 0.58, "CCSD(T) on a cluster": 0.75, "HSE06-D3(BJ)": 0.68, "rev-vdW-DF2": 0.6, "RPBE": 0.46, "ωB97M-V on a cluster": 0.7}, {"member": "Si", "note": "Its first exchange was kept to paired silanols, and so may be at another site than that exchange's own record has. It lies at whichever site of one amorphous patch its own search chose, so a difference from another member can be that of their sites.", "r²SCAN+rVV10": 1.05, "CCSD(T) on a cluster": 1.21, "HSE06-D3(BJ)": 1.12, "rev-vdW-DF2": 1.0, "RPBE": 1.29, "ωB97M-V on a cluster": 1.17}, {"member": "Sn", "note": "Its first exchange was kept to paired silanols, and so may be at another site than that exchange's own record has. It lies at whichever site of one amorphous patch its own search chose, so a difference from another member can be that of their sites.", "r²SCAN+rVV10": 0.92, "CCSD(T) on a cluster": 0.79, "HSE06-D3(BJ)": 0.79, "rev-vdW-DF2": 0.78, "RPBE": 0.44, "ωB97M-V on a cluster": 0.83}, {"member": "Zr", "note": "Its own record lists a doubt. Its step draws two distant sites together, and its energies may be far lower at a closer pair. Its first exchange was kept to paired silanols, and so may be at another site than that exchange's own record has. It lies at whichever site of one amorphous patch its own search chose, so a difference from another member can be that of their sites.", "r²SCAN+rVV10": 0.58, "HSE06-D3(BJ)": 0.47, "rev-vdW-DF2": 0.45, "RPBE": 0.74}], "agreement": {"margin": 0.03, "all methods but CCSD(T) on a cluster and RPBE and ωB97M-V on a cluster": {"on_each_member's_sign": {"agree": 4, "disagree": 0}, "on_each_pair's_order": {"agree": 5, "disagree": 0, "too_close_to_tell": 1}}, "all methods": {"on_each_member's_sign": {"agree": 4, "disagree": 0}, "on_each_pair's_order": {"agree": 3, "disagree": 2, "too_close_to_tell": 1}}, "HSE06-D3(BJ) against r²SCAN+rVV10": {"on_each_member's_sign": {"agree": 4, "disagree": 0}, "on_each_pair's_order": {"agree": 5, "disagree": 0, "too_close_to_tell": 1}, "mean_difference": -0.0175, "mean_absolute_difference_as_percent_of_the_mean_size": 13.1, "mean_absolute_difference_in_changes_between_members_as_percent_of_their_mean_size": 49.7}, "rev-vdW-DF2 against r²SCAN+rVV10": {"on_each_member's_sign": {"agree": 4, "disagree": 0}, "on_each_pair's_order": {"agree": 5, "disagree": 0, "too_close_to_tell": 1}, "mean_difference": -0.075, "mean_absolute_difference_as_percent_of_the_mean_size": 10.9, "mean_absolute_difference_in_changes_between_members_as_percent_of_their_mean_size": 32.0}, "RPBE against r²SCAN+rVV10": {"on_each_member's_sign": {"agree": 4, "disagree": 0}, "on_each_pair's_order": {"agree": 3, "disagree": 1, "too_close_to_tell": 2}, "mean_difference": -0.05, "mean_absolute_difference_as_percent_of_the_mean_size": 31.9, "mean_absolute_difference_in_changes_between_members_as_percent_of_their_mean_size": 139.4}, "CCSD(T) on a cluster against r²SCAN+rVV10": {"on_each_member's_sign": {"agree": 3, "disagree": 0}, "on_each_pair's_order": {"agree": 3, "disagree": 0}, "mean_difference": 0.0667, "mean_absolute_difference_as_percent_of_the_mean_size": 18.0, "mean_absolute_difference_in_changes_between_members_as_percent_of_their_mean_size": 63.8}, "ωB97M-V on a cluster against r²SCAN+rVV10": {"on_each_member's_sign": {"agree": 3, "disagree": 0}, "on_each_pair's_order": {"agree": 3, "disagree": 0}, "mean_difference": 0.05, "mean_absolute_difference_as_percent_of_the_mean_size": 12.9, "mean_absolute_difference_in_changes_between_members_as_percent_of_their_mean_size": 44.7}}}, {"quantity": "the reaction energy, in eV", "methods_and_checks": [{"for": ["Ge", "Si", "Sn"], "about": "Plane-wave PAW DFT on slabs in VASP 6.6.1, with no zero-point terms. A learned potential proposed the structures, r²SCAN+rVV10 converged them, and any other method is a single point on those. This sort of step hasn't been checked against measurements. Where 17 of our saddles' energies from the gas were set against experiments, mostly for small molecules on silicon and metals, r²SCAN+rVV10 was off by 0.38 eV on average (70% of their mean size), and too low in 16. On the same structures the error was 0.30 eV (55%) in rev-vdW-DF2, 0.28 eV (51%) in RPBE. These checks, and any counts of repeated searches, are from calculations in our DFT code, another code. On our DFT code's structures for 81 cases, VASP's barriers and energies differed from that code's by a mean 0.016 eV in r²SCAN+rVV10 (1.4% of their mean size), by 0.009 eV or less in HSE06-D3(BJ) and RPBE (under 1%), and by 0.031 eV in rev-vdW-DF2 (3%). In the 38 quickest of 64 cases that were repeated whole, r²SCAN+rVV10's values differed by a median 0.013 eV (1%). But three of those searches ended with another path or site, and had values up to fourfold, or 1.5 eV, apart. RPBE has no dispersion term, so can put a state that dispersion binds, as it does a large adsorbed molecule, far too high. The methods' agreement is therefore also counted without it. A value “on a cluster” is a hybrid's on the slab, corrected to the named method on a cluster that is cut from it, and so isn't independent of that hybrid's."}, {"for": ["Zr"], "about": "Plane-wave PAW DFT on slabs in VASP 6.6.1, with no zero-point terms. A learned potential proposed the structures, r²SCAN+rVV10 converged them, and any other method is a single point on those. This sort of step hasn't been checked against measurements. Where 17 of our saddles' energies from the gas were set against experiments, mostly for small molecules on silicon and metals, r²SCAN+rVV10 was off by 0.38 eV on average (70% of their mean size), and too low in 16. On the same structures the error was 0.30 eV (55%) in rev-vdW-DF2, 0.28 eV (51%) in RPBE. These checks, and any counts of repeated searches, are from calculations in our DFT code, another code. On our DFT code's structures for 81 cases, VASP's barriers and energies differed from that code's by a mean 0.016 eV in r²SCAN+rVV10 (1.4% of their mean size), by 0.009 eV or less in HSE06-D3(BJ) and RPBE (under 1%), and by 0.031 eV in rev-vdW-DF2 (3%). In the 38 quickest of 64 cases that were repeated whole, r²SCAN+rVV10's values differed by a median 0.013 eV (1%). But three of those searches ended with another path or site, and had values up to fourfold, or 1.5 eV, apart. RPBE has no dispersion term, so can put a state that dispersion binds, as it does a large adsorbed molecule, far too high. The methods' agreement is therefore also counted without it."}], "members": [{"member": "Ge", "note": "Its first exchange was kept to paired silanols, and so may be at another site than that exchange's own record has. It lies at whichever site of one amorphous patch its own search chose, so a difference from another member can be that of their sites.", "r²SCAN+rVV10": 0.34, "CCSD(T) on a cluster": 0.2, "HSE06-D3(BJ)": 0.28, "rev-vdW-DF2": 0.36, "RPBE": -0.12, "ωB97M-V on a cluster": 0.26}, {"member": "Si", "note": "Its first exchange was kept to paired silanols, and so may be at another site than that exchange's own record has. It lies at whichever site of one amorphous patch its own search chose, so a difference from another member can be that of their sites.", "r²SCAN+rVV10": 0.6, "HSE06-D3(BJ)": 0.55, "rev-vdW-DF2": 0.56, "RPBE": 0.32}, {"member": "Sn", "note": "Its first exchange was kept to paired silanols, and so may be at another site than that exchange's own record has. It lies at whichever site of one amorphous patch its own search chose, so a difference from another member can be that of their sites.", "r²SCAN+rVV10": 0.58, "CCSD(T) on a cluster": 0.44, "HSE06-D3(BJ)": 0.42, "rev-vdW-DF2": 0.41, "RPBE": 0.01, "ωB97M-V on a cluster": 0.51}, {"member": "Zr", "note": "Its own record lists a doubt. Its step draws two distant sites together, and its energies may be far lower at a closer pair. Its first exchange was kept to paired silanols, and so may be at another site than that exchange's own record has. It lies at whichever site of one amorphous patch its own search chose, so a difference from another member can be that of their sites.", "r²SCAN+rVV10": 0.51, "HSE06-D3(BJ)": 0.46, "rev-vdW-DF2": 0.45, "RPBE": 0.39}], "agreement": {"margin": 0.03, "all methods but CCSD(T) on a cluster and RPBE and ωB97M-V on a cluster": {"on_each_member's_sign": {"agree": 4, "disagree": 0}, "on_each_pair's_order": {"agree": 4, "disagree": 1, "too_close_to_tell": 1}}, "all methods": {"on_each_member's_sign": {"agree": 2, "disagree": 1, "too_close_to_tell": 1}, "on_each_pair's_order": {"agree": 3, "disagree": 2, "too_close_to_tell": 1}}, "HSE06-D3(BJ) against r²SCAN+rVV10": {"on_each_member's_sign": {"agree": 4, "disagree": 0}, "on_each_pair's_order": {"agree": 4, "disagree": 1, "too_close_to_tell": 1}, "mean_difference": -0.08, "mean_absolute_difference_as_percent_of_the_mean_size": 15.8, "mean_absolute_difference_in_changes_between_members_as_percent_of_their_mean_size": 40.0}, "rev-vdW-DF2 against r²SCAN+rVV10": {"on_each_member's_sign": {"agree": 4, "disagree": 0}, "on_each_pair's_order": {"agree": 4, "disagree": 1, "too_close_to_tell": 1}, "mean_difference": -0.0625, "mean_absolute_difference_as_percent_of_the_mean_size": 14.3, "mean_absolute_difference_in_changes_between_members_as_percent_of_their_mean_size": 69.4}, "RPBE against r²SCAN+rVV10": {"on_each_member's_sign": {"agree": 2, "disagree": 1, "too_close_to_tell": 1}, "on_each_pair's_order": {"agree": 3, "disagree": 2, "too_close_to_tell": 1}, "mean_difference": -0.357, "mean_absolute_difference_as_percent_of_the_mean_size": 70.4, "mean_absolute_difference_in_changes_between_members_as_percent_of_their_mean_size": 180.0}, "CCSD(T) on a cluster against r²SCAN+rVV10": {"on_each_member's_sign": {"agree": 2, "disagree": 0}, "on_each_pair's_order": {"agree": 1, "disagree": 0}, "mean_difference": -0.14, "mean_absolute_difference_as_percent_of_the_mean_size": 30.4, "mean_absolute_difference_in_changes_between_members_as_percent_of_their_mean_size": 0.0}, "ωB97M-V on a cluster against r²SCAN+rVV10": {"on_each_member's_sign": {"agree": 2, "disagree": 0}, "on_each_pair's_order": {"agree": 1, "disagree": 0}, "mean_difference": -0.075, "mean_absolute_difference_as_percent_of_the_mean_size": 16.3, "mean_absolute_difference_in_changes_between_members_as_percent_of_their_mean_size": 4.2}}}]}